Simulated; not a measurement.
{"property": "hyperfine couplings of a paramagnetic defect, as ESR and ENDOR would see them", "host": "wurtzite GaN", "formula": "GaN", "defect": "Mn on a site of Ga next to O on a site of N", "symbol": "Mn_Ga–O_N", "charge": 0, "spin_S": "5/2", "method": "Every coupling is calculated by DFT, and not measured, in the plane-wave PAW program VASP 6.6.1 (a patched build), with the tensors as in Szász, Hornos, Marsman and Gali (Phys. Rev. B 88, 075202). Each is under its method's name: the screened hybrid HSE06; DD-PBE0, an unscreened hybrid with a share of 1/ε∞ = 0.184 of exact exchange (with ε∞ from r²SCAN in our DFT code); the meta-GGA r²SCAN; or the GGA PBEsol. With less exact exchange a trapped carrier tends to spread further. The cell has 156 sites, on r²SCAN's lattice from our DFT code, with the Γ point alone, a cutoff of 405 eV and the PAW files Ga_d_GW, Mn_pv, N and O. The starting structure and the spin came from an earlier search over sites, shapes and spins, in r²SCAN and HSE06 in our DFT code. HSE06 relaxed it at that spin, aiming at forces under 0.05 eV/Å. Each method was then made self-consistent at that one structure and spin, from HSE06's orbitals. To show the one k-point's error, which is probably smaller in the hybrids, PBEsol was also run on a 2×2×2 Monkhorst–Pack mesh. The contact term includes VASP's perturbative term for the core's polarisation at Mn, N and O, which VASP finds with a GGA's potential in every method. It leaves out the frozen core's polarisation at Ga. No zero-field splitting is given, since this method can't give one for spins on heavier atoms or on separate anions. The calculation is scalar-relativistic, with no spin–orbit coupling, and so has no g shift and no orbital term. It has no vibrations either. Nuclear spins, moments and abundances are from EasySpin's table, after Stone (IAEA INDC(NDS)-0658 and 0650).", "lab_check": "For transition-metal guests' own nuclei, the method missed its check against 28 measured couplings: HSE06's median error in a coupling's size was 39%, with 8 within 30%. DD-PBE0's was 39%, r²SCAN's 51% and PBEsol's 48%. Even the 16 d³ and d⁵ ions of V to Fe, which have little orbital moment, were all too small in size in HSE06, by 30 to 57%. The 5 d⁷ and d⁸ ions of Co, Ni and Cu, whose orbital term is left out, were all too large, by 15 to 216%. For nuclei other than transition-metal guests' own, the method passed its check against 73 measured couplings of 45 centres: HSE06's median error in a coupling's size was 7%, with 65 within 30%. DD-PBE0's was 7%, r²SCAN's 10% and PBEsol's 19%. HSE06's median error in 16 measured quadrupole couplings' sizes was 8%, and 58 of 71 centres had the point group of their source's model. Signs weren't checked, and many of the measured values were read from abstracts or from others' tables. Another 8 measured centres have no finished calculation.", "known_error": "In tests in HSE06 on a few centres, the largest coupling of the atom with the most spin changed by up to 7% in a cell twice as large (5 centres, in SiC, AlN, Si₃N₄ and HfO₂), by up to 3% with a higher cutoff and finer grids (9 centres), and by under 1% when relaxed further (10). In the first two of those tests, weaker couplings changed by up to 11% and 6%. All of those were at the Γ point. For five more centres in smaller cells of InGaZnO₄, In₂O₃ and ZnO, three of them at a mean-value point, the higher cutoff and finer grids changed none by over 4%. In narrower gaps the spin reaches further, and the errors are larger: for Se⁺ in Si, in PBEsol, 512 sites on a mesh changed the nearest Si's coupling by about 20%, and a weaker one by over a factor of two. Each PAW file was tested on a few small radicals or free ions, against all-electron X2C in PySCF in the same functional, with the coupling's operator by our own code. Each isotope below has VASP's error in a for the worst test with s-like spin, and for the worst with pure p or d spin, whose a comes from polarisation alone, where there was such a test. Those errors are percentages of the all-electron HSE06 value, and a positive one lies on the side away from zero. With p or d spin, much of r²SCAN's and PBEsol's difference from HSE06 in a is this error in the core's treatment, so b and the atoms' spins compare the functionals more fairly. The field gradients weren't tested in that way. Quadrupole couplings of B, Zn, Ga, Ge and In may be somewhat off. Searching 61 defects again, with three times the random moves, found a lower state at 7 of their 183 stable charges (4%).", "definitions": "Couplings are for H = S·A·I, with the state's whole spin S, and include the sign of the isotope's magnetic moment. The isotropic part a is the contact term. The axial part b is half of the dipolar principal value of largest size, so an axial tensor has a + 2b along its axis and a − b across it. At g = 2, 28.0 MHz splits a line by 1 mT. Vzz is the electric field gradient's principal value of largest size, and η is |Vxx − Vyy|/|Vzz|. In the methods other than HSE06, b and Vzz are from the principal values whose axes lie nearest to HSE06's. An atom's spin is the net spin, in electrons, of all the space that is nearer to it than to any other atom, so a vacancy's is shared among its neighbours. The parts by angular momentum are those within its PAW sphere, which misses much of a diffuse orbital and can take in some of a neighbour's. Places are in Å from the defect's middle. They and the axes are in the Cartesian frame of the primitive cell below. A small v is a vacancy.", "notes": ["Spin lies in the d shell of Mn. Except in high-spin d⁵ and octahedral d³, the missing orbital term can change its couplings by up to a factor of three, or even their sign."], "structure_in_HSE06": {"in_words": "One Mn lies on a 4-fold site of Ga, with 3 N at 2.05 Å and 1 O at 2.16 Å. One O lies on a 4-fold site of N, with 3 Ga at 1.97 to 1.98 Å and 1 Mn at 2.16 Å. Those two atoms are 2.16 Å apart.", "atoms_as_element_x_y_z_spin": ["Mn 0.88 0.51 0.36 4.59", "O -0.88 -0.51 -0.36 0.07", "Ga -0.75 -2.34 0.36 0.00", "Ga -2.40 0.52 0.36 0.00", "Ga -0.75 -0.43 -2.33 0.00", "N 0.85 2.44 -0.33 0.06", "N 2.54 -0.49 -0.33 0.06", "N 0.85 0.49 2.41 0.06"]}, "spin_on_all_atoms_by_element": {"HSE06": {"Ga": 0.1, "Mn": 4.59, "N": 0.25, "O": 0.07}, "DD-PBE0": {"Ga": 0.1, "Mn": 4.55, "N": 0.28, "O": 0.07}, "r²SCAN": {"Ga": 0.11, "Mn": 4.5, "N": 0.31, "O": 0.07}, "PBEsol": {"Ga": 0.15, "Mn": 4.38, "N": 0.38, "O": 0.09}, "PBEsol on the mesh": {"Ga": 0.15, "Mn": 4.38, "N": 0.38, "O": 0.08}}, "isotopes": {"⁵⁵Mn": {"I": "5/2", "γ/2π_MHz/T": 10.529, "Q_barn": 0.33, "natural_abundance_percent": 100.0, "tests_on_radicals": {"with pure d spin": {"all_electron_a_in_HSE06_MHz": -291, "VASP's_error_percent": {"HSE06": -9, "r²SCAN": 13, "PBEsol": 0}}}}, "¹⁷O": {"I": "5/2", "γ/2π_MHz/T": -5.774, "Q_barn": -0.0256, "natural_abundance_percent": 0.038, "tests_on_radicals": {"with s-like spin": {"all_electron_a_in_HSE06_MHz": -275, "VASP's_error_percent": {"HSE06": 3, "r²SCAN": 15, "PBEsol": 6}}, "with pure p spin": {"all_electron_a_in_HSE06_MHz": -58.8, "VASP's_error_percent": {"HSE06": 5, "r²SCAN": 69, "PBEsol": 19}}, "VASP's_error_in_b_in_HSE06_percent": 2}}, "⁶⁹Ga": {"I": "3/2", "γ/2π_MHz/T": 10.248, "Q_barn": 0.171, "natural_abundance_percent": 60.108, "tests_on_radicals": {"with s-like spin": {"all_electron_a_in_HSE06_MHz": 1783, "VASP's_error_percent": {"HSE06": -1, "r²SCAN": -3, "PBEsol": 0}}, "with pure p spin": {"all_electron_a_in_HSE06_MHz": -310, "VASP's_error_percent": {"HSE06": 22, "r²SCAN": 31, "PBEsol": 5}}, "VASP's_error_in_b_in_HSE06_percent": -2}}, "¹⁴N": {"I": "1", "γ/2π_MHz/T": 3.078, "Q_barn": 0.02044, "natural_abundance_percent": 99.632, "tests_on_radicals": {"with s-like spin": {"all_electron_a_in_HSE06_MHz": 127, "VASP's_error_percent": {"HSE06": 2, "r²SCAN": 13, "PBEsol": 5}}, "with pure p spin": {"all_electron_a_in_HSE06_MHz": 26.2, "VASP's_error_percent": {"HSE06": 6, "r²SCAN": 67, "PBEsol": 22}}, "VASP's_error_in_b_in_HSE06_percent": 3}}}, "about_the_shells": "No symmetry was imposed on the runs. The approximate point group has those of the crystal's operations that keep the nearby atoms within 0.07 Å (0.2 Å in a flexible network, if its bonds match), and the main spins and their couplings within 15%, in HSE06 or on a mesh if one was run. Spins and tensors are averaged over it, since the supercell and its k-point often have less symmetry than the defect. Where they split like nuclei by more than that, the group found is too low. A shell is the nuclei of one element that lie about as far from the defect's middle and whose principal values match within about 5% of the largest, by symmetry or by chance. Its values are their mean, and its place, neighbours and axis are those of one of them. Only the defect's own atoms, those with the most spin and the most strongly coupled are given, and none that lies nearly as close to the defect's image in the next cell. The values are for one frozen structure, whose spin can be gathered on fewer atoms than ESR finds. A real centre that hops or tunnels between like distortions shows their average, and one on another of the host's sites may differ.", "approximate_point_group": "Cs", "shells": [{"nucleus": "⁵⁵Mn", "count": 1, "role": "the defect's own and the one with the most spin in HSE06", "place_Å": "0.88 0.51 0.36", "neighbours": "3 N at 2.05 Å and 1 O at 2.16 Å", "spin_on_each_atom": {"HSE06": 4.587, "DD-PBE0": 4.549, "r²SCAN": 4.505, "PBEsol": 4.382, "PBEsol on the mesh": 4.382}, "spin_in_its_sphere_in_HSE06": {"s": 0.031, "p": 0.066, "d": 4.329}, "isotropic_a_MHz": {"HSE06": -100, "DD-PBE0": -94.9, "r²SCAN": -65.5, "PBEsol": -74.6, "PBEsol on the mesh": -75.0}, "core's_part_of_a_in_HSE06_MHz": -226, "axial_b_MHz": {"HSE06": -2.48, "DD-PBE0": -2.35, "r²SCAN": -2.38, "PBEsol": -1.73, "PBEsol on the mesh": -1.63}, "principal_values_in_HSE06_MHz": [-105, -97.8, -97.6], "axis_of_b_in_HSE06": "0.82 0.48 0.31", "quadrupole_coupling_eQVzz/h_MHz": {"HSE06": 55.2, "DD-PBE0": 54.5, "r²SCAN": 54.5, "PBEsol": 51.9, "PBEsol on the mesh": 51.2}, "η_in_HSE06": 0.05}, {"nucleus": "¹⁷O", "count": 1, "role": "the defect's own", "place_Å": "-0.88 -0.51 -0.36", "from_the_nearest_atom_with_the_most_spin_Å": 2.16, "neighbours": "3 Ga at 1.97 to 1.98 Å and 1 Mn at 2.16 Å", "spin_on_each_atom": {"HSE06": 0.067, "DD-PBE0": 0.071, "r²SCAN": 0.075, "PBEsol": 0.085, "PBEsol on the mesh": 0.084}, "spin_in_its_sphere_in_HSE06": {"s": 0.004, "p": 0.027}, "isotropic_a_MHz": {"HSE06": -7.21, "DD-PBE0": -7.4, "r²SCAN": -9.41, "PBEsol": -7.95, "PBEsol on the mesh": -7.74}, "core's_part_of_a_in_HSE06_MHz": 0.92, "axial_b_MHz": {"HSE06": -0.87, "DD-PBE0": -0.88, "r²SCAN": -0.95, "PBEsol": -0.92, "PBEsol on the mesh": -0.93}, "principal_values_in_HSE06_MHz": [-8.94, -6.44, -6.23], "axis_of_b_in_HSE06": "0.82 0.47 0.33", "quadrupole_coupling_eQVzz/h_MHz": {"HSE06": 2.99, "DD-PBE0": 2.94, "r²SCAN": 2.87, "PBEsol": 2.72, "PBEsol on the mesh": 2.74}, "η_in_HSE06": 0.02}, {"nucleus": "⁶⁹Ga", "count": 2, "place_Å": "2.47 -2.26 0.35", "from_the_nearest_atom_with_the_most_spin_Å": 3.19, "neighbours": "4 N at 1.90 to 1.96 Å", "spin_on_each_atom": {"HSE06": 0.01, "DD-PBE0": 0.011, "r²SCAN": 0.012, "PBEsol": 0.015, "PBEsol on the mesh": 0.015}, "spin_in_its_sphere_in_HSE06": {"s": 0.002, "p": 0.003, "d": 0.003}, "isotropic_a_MHz": {"HSE06": 9.46, "DD-PBE0": 10.2, "r²SCAN": 11.6, "PBEsol": 13.3, "PBEsol on the mesh": 13.6}, "axial_b_MHz": {"HSE06": 0.63, "DD-PBE0": 0.64, "r²SCAN": 0.63, "PBEsol": 0.69, "PBEsol on the mesh": 0.68}, "principal_values_in_HSE06_MHz": [10.7, 9.25, 8.41], "axis_of_b_in_HSE06": "-0.20 0.96 -0.21", "quadrupole_coupling_eQVzz/h_MHz": {"HSE06": -11.4, "DD-PBE0": -11.2, "r²SCAN": -10.8, "PBEsol": -10.3, "PBEsol on the mesh": -10.3}, "η_in_HSE06": 0.59}, {"nucleus": "⁶⁹Ga", "count": 2, "place_Å": "2.47 -0.44 -2.24", "from_the_nearest_atom_with_the_most_spin_Å": 3.19, "neighbours": "4 N at 1.91 to 1.97 Å", "spin_on_each_atom": {"HSE06": 0.007, "DD-PBE0": 0.008, "r²SCAN": 0.009, "PBEsol": 0.011, "PBEsol on the mesh": 0.011}, "spin_in_its_sphere_in_HSE06": {"s": 0.002, "p": 0.003, "d": 0.002}, "isotropic_a_MHz": {"HSE06": 9.31, "DD-PBE0": 10.0, "r²SCAN": 11.4, "PBEsol": 12.9, "PBEsol on the mesh": 13.0}, "axial_b_MHz": {"HSE06": 0.68, "DD-PBE0": 0.69, "r²SCAN": 0.68, "PBEsol": 0.74, "PBEsol on the mesh": 0.74}, "principal_values_in_HSE06_MHz": [10.7, 8.99, 8.28], "axis_of_b_in_HSE06": "-0.19 0.11 0.98", "quadrupole_coupling_eQVzz/h_MHz": {"HSE06": -8.47, "DD-PBE0": -8.3, "r²SCAN": -7.87, "PBEsol": -7.59, "PBEsol on the mesh": -7.5}, "η_in_HSE06": 0.58}, {"nucleus": "⁶⁹Ga", "count": 1, "place_Å": "-0.73 -0.42 2.96", "from_the_nearest_atom_with_the_most_spin_Å": 3.2, "neighbours": "4 N at 1.90 to 1.96 Å", "spin_on_each_atom": {"HSE06": 0.009, "DD-PBE0": 0.009, "r²SCAN": 0.01, "PBEsol": 0.013, "PBEsol on the mesh": 0.013}, "spin_in_its_sphere_in_HSE06": {"s": 0.002, "p": 0.004, "d": 0.002}, "isotropic_a_MHz": {"HSE06": 8.32, "DD-PBE0": 8.99, "r²SCAN": 10.5, "PBEsol": 11.6, "PBEsol on the mesh": 11.9}, "axial_b_MHz": {"HSE06": 0.68, "DD-PBE0": 0.7, "r²SCAN": 0.71, "PBEsol": 0.78, "PBEsol on the mesh": 0.77}, "principal_values_in_HSE06_MHz": [9.68, 7.99, 7.28], "axis_of_b_in_HSE06": "0.74 0.43 -0.51", "quadrupole_coupling_eQVzz/h_MHz": {"HSE06": -11.4, "DD-PBE0": -11.2, "r²SCAN": -10.8, "PBEsol": -10.3, "PBEsol on the mesh": -10.3}, "η_in_HSE06": 0.6}, {"nucleus": "⁶⁹Ga", "count": 2, "place_Å": "2.44 -0.42 2.95", "from_the_nearest_atom_with_the_most_spin_Å": 3.17, "neighbours": "4 N at 1.92 to 1.96 Å", "spin_on_each_atom": {"HSE06": 0.007, "DD-PBE0": 0.008, "r²SCAN": 0.009, "PBEsol": 0.011, "PBEsol on the mesh": 0.011}, "spin_in_its_sphere_in_HSE06": {"s": 0.002, "p": 0.003, "d": 0.002}, "isotropic_a_MHz": {"HSE06": 7.53, "DD-PBE0": 8.08, "r²SCAN": 9.23, "PBEsol": 10.1, "PBEsol on the mesh": 10.8}, "axial_b_MHz": {"HSE06": 0.64, "DD-PBE0": 0.65, "r²SCAN": 0.65, "PBEsol": 0.71, "PBEsol on the mesh": 0.7}, "principal_values_in_HSE06_MHz": [8.81, 7.25, 6.52], "axis_of_b_in_HSE06": "0.74 -0.41 0.53", "quadrupole_coupling_eQVzz/h_MHz": {"HSE06": -9.33, "DD-PBE0": -9.16, "r²SCAN": -8.87, "PBEsol": -8.4, "PBEsol on the mesh": -8.43}, "η_in_HSE06": 0.17}, {"nucleus": "⁶⁹Ga", "count": 2, "place_Å": "4.04 0.48 0.34", "from_the_nearest_atom_with_the_most_spin_Å": 3.16, "neighbours": "4 N at 1.91 to 1.96 Å", "spin_on_each_atom": {"HSE06": 0.009, "DD-PBE0": 0.009, "r²SCAN": 0.01, "PBEsol": 0.013, "PBEsol on the mesh": 0.013}, "spin_in_its_sphere_in_HSE06": {"s": 0.002, "p": 0.002, "d": 0.002}, "isotropic_a_MHz": {"HSE06": 7.36, "DD-PBE0": 7.91, "r²SCAN": 8.86, "PBEsol": 9.86, "PBEsol on the mesh": 10.6}, "axial_b_MHz": {"HSE06": 0.62, "DD-PBE0": 0.63, "r²SCAN": 0.61, "PBEsol": 0.67, "PBEsol on the mesh": 0.67}, "principal_values_in_HSE06_MHz": [8.61, 7.07, 6.41], "axis_of_b_in_HSE06": "0.96 0.22 0.16", "quadrupole_coupling_eQVzz/h_MHz": {"HSE06": -9.3, "DD-PBE0": -9.11, "r²SCAN": -8.78, "PBEsol": -8.32, "PBEsol on the mesh": -8.39}, "η_in_HSE06": 0.38}, {"nucleus": "¹⁴N", "count": 3, "place_Å": "0.85 0.49 2.41", "from_the_nearest_atom_with_the_most_spin_Å": 2.05, "neighbours": "3 Ga at 1.90 to 1.92 Å and 1 Mn at 2.05 Å", "spin_on_each_atom": {"HSE06": 0.063, "DD-PBE0": 0.069, "r²SCAN": 0.077, "PBEsol": 0.093, "PBEsol on the mesh": 0.092}, "spin_in_its_sphere_in_HSE06": {"s": 0.001, "p": 0.016}, "isotropic_a_MHz": {"HSE06": 0.86, "DD-PBE0": 0.92, "r²SCAN": 1.9, "PBEsol": 0.86, "PBEsol on the mesh": 0.95}, "core's_part_of_a_in_HSE06_MHz": -0.28, "axial_b_MHz": {"HSE06": 0.32, "DD-PBE0": 0.34, "r²SCAN": 0.36, "PBEsol": 0.4, "PBEsol on the mesh": 0.39}, "principal_values_in_HSE06_MHz": [1.49, 0.58, 0.5], "axis_of_b_in_HSE06": "-0.11 -0.07 0.99", "quadrupole_coupling_eQVzz/h_MHz": {"HSE06": -1.42, "DD-PBE0": -1.39, "r²SCAN": -1.37, "PBEsol": -1.24, "PBEsol on the mesh": -1.24}, "η_in_HSE06": 0.06}], "agreement_between_methods": {"about": "Each is against HSE06. The overlap is 1 − Σ|s − s′|/Σ(|s| + |s′|) over all atoms, and is 1 where their spins are the same. The counts and the mean are over the shells above that have a principal value of 5 MHz or more in HSE06, and the mean is of the changes' sizes, in the principal value whose axis lies nearest to that of HSE06's largest.", "DD-PBE0": {"overlap_of_the_atoms'_spins": 0.99, "shells_with_the_same_sign_of_a": "7 of 7", "same_strongest_shell": true, "mean_change_in_the_largest_principal_value_percent": 6}, "r²SCAN": {"overlap_of_the_atoms'_spins": 0.98, "shells_with_the_same_sign_of_a": "7 of 7", "same_strongest_shell": true, "mean_change_in_the_largest_principal_value_percent": 23}, "PBEsol": {"overlap_of_the_atoms'_spins": 0.96, "shells_with_the_same_sign_of_a": "7 of 7", "same_strongest_shell": true, "mean_change_in_the_largest_principal_value_percent": 29}}, "host_crystal": {"space_group": "P6_3mc", "primitive_cell_Å": ["3.1839 0.0000 0.0000", "-1.5920 2.7574 0.0000", "0.0000 0.0000 5.1846"], "supercell_matrix": [[3, -1, 1], [-2, -3, 2], [1, -2, -2]], "nearest_image_Å": 12.6}, "run_times": ["a rough start in PBEsol or PBEsol+U, an HSE06 relaxation, and the couplings in HSE06 and then in the three other methods, and in PBEsol on a mesh, in VASP (156 atoms): 6,381 s on 32 vCPUs (AMD EPYC)."]}